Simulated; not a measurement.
{"formula": "YN", "space_group": "Fm-3m", "property": "relaxed structure and formation energy", "method": {"name": "r²SCAN", "program": "dft", "known_error": "On compounds other than oxides and halides in our tests, it missed measured formation enthalpies by 0.06 eV per atom and volumes by 1.6% on average. Its competing phases and elements may have used one too. Put on one zero, their energies agreed within 0.13 meV per atom in nine of ten, but about one magnetic run in fifty ended in another state."}, "notes": ["A learned potential took the relaxation's first steps, and DFT finished it. No distortion of lower symmetry was looked for, except any that an order of spins or orbitals brings, so the crystal may be unstable against one.", "The hull is built from a list of measured and predicted phases of these elements, in the same method. Most of those were relaxed by a learned potential and then loosely by DFT, which in a few left the potential's cell as it was.", "In our tests the cohesive energies of 22 transition metals missed by 0.4 eV per atom on average, and a compound carries its elements' errors in proportion.", "The formation energy is relative to hcp Y (ferromagnetic in r²SCAN, unlike the real metal; the moments lower that metal by about 40 meV per Y atom) and N₂ molecules."], "caution": "Some of these results are doubtful; see the notes after them.", "values": {"formation_energy_eV_per_atom": -1.959, "energy_above_hull_meV_per_atom": 0, "cohesive_energy_eV_per_atom": 6.41, "band_gap_eV": 0.58, "gap_is_direct": false, "least_direct_gap_eV": 0.98, "density_g_per_cm3": 5.83, "volume_Å3_per_atom": 14.67, "magnetic_order": "none", "dimensions_of_bonding": 3, "is_polar": false, "nearest_neighbours_Å": {"Y–N": 2.45}, "neighbours": {"Y": "6 N at 2.45 Å and 12 Y at 3.46 Å [YN₆ octahedron]", "N": "6 Y at 2.45 Å"}, "lowest_mixture_of_other_formulas": [{"formula": "Y6N5", "space_group": "C2/m", "share_of_atoms": 0.917, "formation_energy_eV_per_atom": -1.771, "structure_is_from": "Alexandria"}, {"formula": "N2", "space_group": "Pa-3", "share_of_atoms": 0.083, "formation_energy_eV_per_atom": -0.016, "structure_is_from": "the Materials Project"}], "energy_above_that_mixture_meV_per_atom": -334}, "measured": ["Measured at an unlisted temperature: a = 4.894 Å (High Temperatures-High Pressures 22, 453, 1990; COD 1538753). The relaxed volume is 0.1% larger.", "Measured: band gap 1.5 eV.", "Measured: cohesive energy 1197 kJ/mol (heats of formation).", "Measured: cohesive energy 1197 kJ/mol, or 6.203 eV per atom (heats of formation).", "Measured: density 5.9 g/cm³.", "Measured: density 5.89 g/cm³ (X-ray density).", "Measured: density 5.9 g/cm³ (cubic, theoretical (fully dense) density).", "Measured: formation enthalpy -299.2 kJ/mol (cubic, 298 K).", "Measured: formation enthalpy -71.5 kcal/mol, or -1.55 eV/atom (fcc, 298 K).", "Measured: formation enthalpy -71.5 kcal/mol (fcc, 298 K).", "Measured: smallest direct gap 1.45 eV (powder, optical absorption edge).", "Measured: volume 14.65 Å³/atom (diffraction)."], "structure": {"cell": {"a": 4.896}, "sites": [["Y", "4a", 0, 0, 0], ["N", "4b", 0.5, 0.5, 0.5]], "relaxed_in": "r²SCAN", "before_relaxation": {"source": "a measured one from the Crystallography Open Database", "space_group": "Fm-3m", "cell": {"a": 4.894}, "sites": [["Y", "4a", 0, 0, 0], ["N", "4b", 0.5, 0.5, 0.5]]}}, "notes_on_the_results": {"notes": ["With a gap as narrow as this crystal's, r²SCAN can put the wrong valley lowest, as it does in Ge.", "Through its 6 N, Y shares edges with 12 Y, and corners with 6 Y (Y–N–Y 180°).", "Learned potentials relaxed some other structures of this formula and put them higher, and DFT didn't calculate them. The nearest are in space groups P6_3/mmc and F-43m, and are estimated to lie about 105 and 290 meV per atom higher.", "The relaxed crystal is itself among the listed phases, one from the Materials Project, and the Materials Project or the COD lists a sample in its space group.", "No moments survive from a start with parallel spins.", "The band gap is indirect, from Γ to X. The least direct gap lies at X.", "At its size, the gap in r²SCAN is typically 20 to 40% too narrow, by our tests, and can be under half the real one."]}, "run_times": {"relaxation_and_ground_state": ["r²SCAN single point, 3 runs (2 atoms): from 4 s (3,456 k-points) to 5 s (7×7×7 k-mesh, spin-polarised) on 4 vCPUs (AMD EPYC), summing to 13 s.", "r²SCAN relaxation (2 atoms, 9×9×9 k-mesh, 4 steps): 4 s on 4 vCPUs (AMD EPYC).", "r²SCAN single point with band energies, 2 runs (2 atoms, 9×9×9 k-mesh): 3 s (bands at 146 k-points) and 3 s (bands at 5 k-points) on 4 vCPUs (AMD EPYC).", "Together these used 92 vCPU-seconds."]}}